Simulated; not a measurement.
{"material": "amorphous Y₁O₁.₂₉N₀.₁₄ on monolayer WS₂", "family": "amorphous insulators on monolayer channels", "design": {"channel": "WS2", "host": "Y", "guest": "Y", "share": 0.4, "nitrogen": 0.1}, "what": "one periodic stack of amorphous Y₁O₁.₂₉N₀.₁₄ and monolayer WS₂, with two interfaces", "formula": "W12Y45H8N7O61S24", "method": "A stack is periodic, with one perfect trigonal prismatic sheet of 12 formula units between the two faces of a film of the insulator. The film was melted and quenched alone by the learned potential PET-MAD, with every mass set to 25 u, and four hydrogens on each face, which extra anions balance (two H₂O in an oxide). Restraints kept it within 21 Å, the anions apart, and each hydrogen on an anion near its face. That potential, with D3's dispersion, laid the sheet on the film and set the stack's height. Then r²SCAN+rVV10 relaxed its atoms for up to about eight steps at Γ, and r²SCAN at one other k-point lined up the sheet and the film's middle by the potentials at their atoms. The insulator's edges are medians over 6 cells of the glass alone, which PET-MAD quenched and r²SCAN relaxed. They are from PBE0 with 1/ε∞ of exact exchange, in one snapshot of PET-MAD's zero-point and 300 K vibrations. The sheet is cut from the 2H crystal, as r²SCAN+rVV10 relaxes that. Its edges are the free sheet's in HSE06, each moved as spin–orbit coupling moves r²SCAN's. The code is our DFT code, but for the crystal, the spin–orbit shifts and the glass's ε∞, which are VASP's.", "check_against_measurements": {"summary": "This method failed its check, against 20 barriers for holes by photoemission on MoS₂ and WS₂ of one or more layers. A change of insulator was 1.31 eV off (root mean square), where 0.5 was allowed and predicting no change gives 1.28. The values were 1.0 eV off, and the worst, one each of TiO₂ and ZnO, 2.5 eV. Three changes of channel on silica were 0.95 eV off, against 0.57. Six conduction edges by internal photoemission were from 0.4 eV too low to 1.4 eV too high. These figures are from before hydrogen was tethered to the anions in the melt. The channel's gap, which the barrier for electrons subtracts, is unchecked, as are the density, the permittivity and the bonds.", "properties": {}}, "caveats": ["The barriers rest on the dipoles of the film's faces, which the potential and the assumed amount of hydrogen set, and the standard errors leave that out. The potential feels no long-range field, and nothing keeps a film unpolarised. So a stack's barriers are for the film's middle, between faces whose own can differ by 2 eV. An insulator that is grown on a sheet may meet it quite differently, and its screening of the sheet's gap isn't included.", "A stack has a gap if r²SCAN gives it over 0.3 eV at its one k-point. The others are averaged in, and the mean is unsound if they are the majority.", "By our own rule, a cell is partly crystallised if its cations' strongest Bragg peak is over half a perfect crystal's. Glassy ones have 0.15 to 0.4 of it, and some lie between.", "The hybrid's gaps of these glasses can miss those of real films by about 2 eV either way. Silica's is 9.9 eV against a measured 8.9 (Afanas'ev and Stesmans, 2000).", "The quick quench leaves defects in some films, such as molecules of water, or silicon with under four anions."], "against_photoemission": "This very pair wasn't compared. In the check's Y₂O₃ on monolayer WS₂, the barrier for holes is 1.40 eV below one group's measured value. Nitrogen moves the valence edge, and this design may miss by another amount.", "this_stack": {"electron_barrier_ev": null, "hole_barrier_ev": null, "r2scan_gap_at_one_k_point_ev": 0.067}, "mean_of_all_stacks": {"electron_barrier_ev": null, "hole_barrier_ev": null, "percent_with_a_gap": 37.5}, "partly_crystallised": false, "strongest_bragg_peak_of_the_cations": 0.458, "closest_pair_across_without_hydrogen": {"atoms": "S–O", "angstrom": 2.91}, "hydrogens_on_no_anion": 0, "oxygens_with_two_or_more_hydrogens": 0, "quench_ps": 14.1, "structure_from_learned_potential": {"lattice_angstrom": [[10.97, 0.0, 0.0], [-5.485, 9.5, 0.0], [0.0, 0.0, 25.319]], "sites_fractional": [["W", 0.1534, 0.6501, 0.0561], ["S", 0.8206, 0.3181, 0.994], ["S", 0.8174, 0.3137, 0.116], ["W", 0.3193, 0.9828, 0.0557], ["S", 0.9872, 0.6505, 0.9945], ["S", 0.9851, 0.6493, 0.1177], ["W", 0.1529, 0.149, 0.0554], ["S", 0.8207, 0.8163, 0.9929], ["S", 0.8186, 0.8168, 0.1168], ["W", 0.3203, 0.4824, 0.056], ["S", 0.9863, 0.1492, 0.9935], ["S", 0.984, 0.1479, 0.116], ["W", 0.4835, 0.8131, 0.0557], ["S", 0.1542, 0.4832, 0.9945], ["S", 0.152, 0.4827, 0.1172], ["W", 0.486, 0.3155, 0.0548], ["S", 0.153, 0.9827, 0.994], ["S", 0.1525, 0.9831, 0.1178], ["W", 0.6537, 0.6505, 0.0545], ["S", 0.3192, 0.316, 0.9937], ["S", 0.3203, 0.3158, 0.1172], ["W", 0.819, 0.9811, 0.0546], ["S", 0.4847, 0.6482, 0.9933], ["S", 0.4882, 0.6488, 0.1173], ["W", 0.6516, 0.1492, 0.0544], ["S", 0.3183, 0.8153, 0.9941], ["S", 0.3196, 0.8166, 0.1178], ["W", 0.8203, 0.4829, 0.0552], ["S", 0.4852, 0.1487, 0.9931], ["S", 0.4875, 0.1507, 0.1171], ["W", 0.986, 0.8171, 0.0557], ["S", 0.6536, 0.4824, 0.9931], ["S", 0.6546, 0.4843, 0.1154], ["W", 0.9858, 0.3158, 0.0552], ["S", 0.6495, 0.9782, 0.9941], ["S", 0.6513, 0.9826, 0.1155], ["O", 0.2856, 0.2146, 0.6751], ["Y", 0.8346, 0.2953, 0.4953], ["Y", 0.6735, 0.5033, 0.3965], ["Y", 0.1841, 0.5922, 0.4951], ["Y", 0.9247, 0.9017, 0.7711], ["Y", 0.1654, 0.8937, 0.2978], ["O", 0.8745, 0.9528, 0.4456], ["O", 0.5937, 0.7873, 0.3121], ["O", 0.7104, 0.3243, 0.5641], ["Y", 0.5141, 0.8998, 0.2664], ["N", 0.159, 0.9032, 0.3842], ["O", 0.158, 0.3388, 0.6055], ["O", 0.0225, 0.5031, 0.8859], ["Y", 0.4542, 0.6199, 0.7547], ["Y", 0.7034, 0.7407, 0.6593], ["O", 0.7619, 0.1447, 0.8939], ["O", 0.0502, 0.0548, 0.57], ["O", 0.4243, 0.9082, 0.7161], ["O", 0.9082, 0.41, 0.2218], ["Y", 0.5193, 0.2605, 0.2959], ["Y", 0.6642, 0.0114, 0.7212], ["N", 0.6285, 0.1321, 0.2942], ["Y", 0.9724, 0.5032, 0.3595], ["O", 0.6088, 0.1958, 0.6794], ["N", 0.5184, 0.2722, 0.3852], ["O", 0.5868, 0.5142, 0.6967], ["O", 0.5337, 0.5929, 0.4151], ["Y", 0.172, 0.9413, 0.5484], ["O", 0.6098, 0.8079, 0.493], ["O", 0.969, 0.796, 0.5166], ["Y", 0.0458, 0.4744, 0.6129], ["Y", 0.1631, 0.229, 0.2985], ["O", 0.3077, 0.4864, 0.481], ["O", 0.1552, 0.6252, 0.6786], ["O", 0.8046, 0.7541, 0.3646], ["O", 0.723, 0.1172, 0.7941], ["O", 0.7656, 0.088, 0.535], ["Y", 0.968, 0.1659, 0.4094], ["Y", 0.0703, 0.4414, 0.7343], ["O", 0.8532, 0.2895, 0.4035], ["O", 0.2168, 0.9014, 0.63], ["O", 0.2927, 0.1272, 0.3046], ["O", 0.3352, 0.8584, 0.311], ["Y", 0.7341, 0.4214, 0.6974], ["O", 0.37, 0.437, 0.3077], ["O", 0.1899, 0.5953, 0.4022], ["O", 0.2883, 0.8309, 0.4866], ["O", 0.9202, 0.8617, 0.6858], ["O", 0.4898, 0.9844, 0.5895], ["O", 0.9791, 0.5052, 0.5315], ["O", 0.1055, 0.304, 0.2238], ["Y", 0.3066, 0.8218, 0.397], ["Y", 0.1374, 0.5303, 0.2421], ["Y", 0.8588, 0.3215, 0.8341], ["O", 0.0757, 0.8127, 0.7677], ["O", 0.3713, 0.4525, 0.8181], ["Y", 0.044, 0.7538, 0.6823], ["Y", 0.5264, 0.9491, 0.5067], ["O", 0.2899, 0.1328, 0.4975], ["Y", 0.2583, 0.2504, 0.7632], ["O", 0.0591, 0.3476, 0.8134], ["N", 0.9208, 0.2841, 0.6656], ["Y", 0.3732, 0.431, 0.6446], ["O", 0.8709, 0.4419, 0.7633], ["Y", 0.2937, 0.8693, 0.7875], ["Y", 0.6751, 0.946, 0.8451], ["Y", 0.1923, 0.2737, 0.529], ["Y", 0.8241, 0.5471, 0.2436], ["O", 0.6509, 0.487, 0.4878], ["Y", 0.524, 0.5851, 0.5104], ["Y", 0.3098, 0.4787, 0.3895], ["O", 0.5627, 0.4082, 0.2278], ["O", 0.065, 0.3965, 0.312], ["Y", 0.8216, 0.8731, 0.2898], ["Y", 0.0173, 0.136, 0.6558], ["O", 0.2784, 0.6485, 0.7911], ["Y", 0.633, 0.1522, 0.3861], ["O", 0.6007, 0.1592, 0.4739], ["Y", 0.2276, 0.508, 0.8558], ["O", 0.7512, 0.9921, 0.2298], ["Y", 0.5086, 0.5929, 0.2536], ["O", 0.9195, 0.0953, 0.3236], ["N", 0.8811, 0.5723, 0.6379], ["O", 0.3721, 0.674, 0.231], ["Y", 0.3819, 0.0839, 0.6828], ["Y", 0.8315, 0.9238, 0.535], ["O", 0.039, 0.6551, 0.2822], ["O", 0.7411, 0.6922, 0.2401], ["Y", 0.8513, 0.216, 0.2662], ["Y", 0.3586, 0.7802, 0.6364], ["Y", 0.8262, 0.5795, 0.5548], ["Y", 0.7155, 0.1527, 0.6122], ["O", 0.0392, 0.9761, 0.2502], ["N", 0.672, 0.8332, 0.7652], ["O", 0.4731, 0.675, 0.6638], ["O", 0.4396, 0.8904, 0.8592], ["O", 0.8709, 0.9294, 0.8572], ["O", 0.3345, 0.09, 0.766], ["O", 0.2618, 0.6286, 0.5741], ["Y", 0.2938, 0.1359, 0.4053], ["Y", 0.6564, 0.8158, 0.4041], ["O", 0.754, 0.4522, 0.3197], ["Y", 0.5213, 0.2771, 0.5193], ["O", 0.7581, 0.9775, 0.6448], ["O", 0.4248, 0.3891, 0.5624], ["O", 0.7086, 0.7038, 0.5733], ["O", 0.5362, 0.9289, 0.4092], ["O", 0.2634, 0.4277, 0.718], ["O", 0.8947, 0.5806, 0.4217], ["N", 0.1843, 0.2495, 0.3893], ["O", 0.0263, 0.2866, 0.4853], ["Y", 0.9626, 0.8031, 0.4278], ["O", 0.0388, 0.1151, 0.7447], ["H", 0.5383, 0.3732, 0.1923], ["H", 0.1092, 0.2708, 0.1891], ["H", 0.0432, 0.9759, 0.2121], ["H", 0.761, 0.9741, 0.1932], ["H", 0.4444, 0.9498, 0.8881], ["H", 0.7833, 0.1573, 0.9307], ["H", 0.0104, 0.565, 0.9094], ["H", 0.9282, 0.9635, 0.8883]]}, "structure_after_r2scan": {"lattice_angstrom": [[10.97, 0.0, 0.0], [-5.485, 9.5, 0.0], [0.0, 0.0, 25.319]], "sites_fractional": [["W", 0.1481, 0.6445, 0.0528], ["S", 0.8153, 0.3121, 0.9894], ["S", 0.8125, 0.3083, 0.1137], ["W", 0.3141, 0.9776, 0.0522], ["S", 0.982, 0.6455, 0.9911], ["S", 0.9801, 0.6445, 0.1145], ["W", 0.1495, 0.1439, 0.0525], ["S", 0.8153, 0.8108, 0.9896], ["S", 0.8138, 0.8114, 0.1138], ["W", 0.3161, 0.478, 0.0532], ["S", 0.9833, 0.1447, 0.9911], ["S", 0.9794, 0.1427, 0.1131], ["W", 0.4794, 0.8081, 0.0524], ["S", 0.1504, 0.4784, 0.9911], ["S", 0.1475, 0.4778, 0.1145], ["W", 0.4817, 0.3106, 0.0516], ["S", 0.148, 0.9778, 0.9902], ["S", 0.1482, 0.9775, 0.1146], ["W", 0.6484, 0.6452, 0.0514], ["S", 0.3147, 0.3115, 0.9905], ["S", 0.3162, 0.3106, 0.1146], ["W", 0.8129, 0.9758, 0.0513], ["S", 0.48, 0.6429, 0.99], ["S", 0.4837, 0.6441, 0.1146], ["W", 0.6484, 0.145, 0.0507], ["S", 0.3135, 0.81, 0.9906], ["S", 0.3148, 0.8117, 0.1146], ["W", 0.8154, 0.476, 0.052], ["S", 0.4802, 0.1436, 0.9895], ["S", 0.4827, 0.1445, 0.1136], ["W", 0.9814, 0.8123, 0.0524], ["S", 0.649, 0.4775, 0.9898], ["S", 0.65, 0.4791, 0.1126], ["W", 0.98, 0.3118, 0.0521], ["S", 0.6445, 0.9739, 0.9898], ["S", 0.646, 0.9775, 0.1127], ["O", 0.2889, 0.2183, 0.6761], ["Y", 0.8353, 0.2994, 0.4961], ["Y", 0.6739, 0.5057, 0.3991], ["Y", 0.1856, 0.5918, 0.4963], ["Y", 0.9291, 0.9021, 0.772], ["Y", 0.1671, 0.8964, 0.2997], ["O", 0.8757, 0.9572, 0.447], ["O", 0.5932, 0.788, 0.313], ["O", 0.712, 0.3264, 0.5654], ["Y", 0.5135, 0.9023, 0.2691], ["N", 0.1605, 0.9056, 0.3855], ["O", 0.1541, 0.3375, 0.6076], ["O", 0.0211, 0.5023, 0.8863], ["Y", 0.4613, 0.6207, 0.7546], ["Y", 0.7058, 0.7447, 0.6597], ["O", 0.8022, 0.1423, 0.8955], ["O", 0.0511, 0.0556, 0.572], ["O", 0.4247, 0.9111, 0.7166], ["O", 0.9101, 0.4167, 0.2197], ["Y", 0.5199, 0.2649, 0.2977], ["Y", 0.663, 0.0136, 0.7231], ["N", 0.6267, 0.1352, 0.2953], ["Y", 0.9724, 0.5074, 0.3617], ["O", 0.6119, 0.1989, 0.6812], ["N", 0.5181, 0.2757, 0.386], ["O", 0.5873, 0.521, 0.7011], ["O", 0.5354, 0.5954, 0.4167], ["Y", 0.1734, 0.9429, 0.5491], ["O", 0.6104, 0.8097, 0.4941], ["O", 0.9689, 0.7992, 0.5179], ["Y", 0.0486, 0.4771, 0.6134], ["Y", 0.1616, 0.2298, 0.2994], ["O", 0.3081, 0.4851, 0.4819], ["O", 0.1577, 0.6301, 0.6776], ["O", 0.8062, 0.7583, 0.3657], ["O", 0.7049, 0.1137, 0.7981], ["O", 0.7656, 0.0908, 0.5357], ["Y", 0.9687, 0.1699, 0.4107], ["Y", 0.0777, 0.4523, 0.7356], ["O", 0.8533, 0.2934, 0.4046], ["O", 0.219, 0.9049, 0.6306], ["O", 0.2937, 0.1301, 0.3045], ["O", 0.3307, 0.851, 0.3122], ["Y", 0.7325, 0.4251, 0.6997], ["O", 0.3635, 0.4413, 0.3074], ["O", 0.1909, 0.596, 0.4033], ["O", 0.2898, 0.8311, 0.4884], ["O", 0.9243, 0.8681, 0.6862], ["O", 0.49, 0.9897, 0.5901], ["O", 0.9811, 0.5089, 0.533], ["O", 0.0993, 0.3032, 0.2242], ["Y", 0.3066, 0.8229, 0.399], ["Y", 0.1379, 0.5344, 0.2448], ["Y", 0.8592, 0.317, 0.8337], ["O", 0.079, 0.8119, 0.768], ["O", 0.3731, 0.4578, 0.8197], ["Y", 0.0461, 0.7574, 0.6824], ["Y", 0.5287, 0.9525, 0.5074], ["O", 0.2893, 0.1348, 0.4984], ["Y", 0.2617, 0.2541, 0.7642], ["O", 0.0615, 0.3488, 0.8135], ["N", 0.9244, 0.2878, 0.6676], ["Y", 0.3702, 0.4344, 0.6452], ["O", 0.8722, 0.4395, 0.764], ["Y", 0.2964, 0.8709, 0.7879], ["Y", 0.6788, 0.9428, 0.8456], ["Y", 0.1914, 0.2736, 0.5307], ["Y", 0.8253, 0.5518, 0.2461], ["O", 0.6494, 0.487, 0.49], ["Y", 0.5235, 0.5867, 0.5122], ["Y", 0.3116, 0.4797, 0.3913], ["O", 0.5642, 0.4142, 0.2287], ["O", 0.0575, 0.3975, 0.3122], ["Y", 0.8218, 0.8775, 0.2917], ["Y", 0.0173, 0.1304, 0.6577], ["O", 0.2724, 0.6469, 0.7879], ["Y", 0.6333, 0.1549, 0.3875], ["O", 0.6004, 0.1623, 0.4748], ["Y", 0.2291, 0.5153, 0.854], ["O", 0.7496, 0.9964, 0.2301], ["Y", 0.5098, 0.5975, 0.2555], ["O", 0.917, 0.0986, 0.3247], ["N", 0.8785, 0.5746, 0.6398], ["O", 0.3752, 0.6775, 0.2288], ["Y", 0.3835, 0.0859, 0.6837], ["Y", 0.8326, 0.926, 0.5362], ["O", 0.0396, 0.6572, 0.2827], ["O", 0.7437, 0.6986, 0.2398], ["Y", 0.8508, 0.2209, 0.2672], ["Y", 0.3607, 0.783, 0.6369], ["Y", 0.8261, 0.5815, 0.5557], ["Y", 0.7152, 0.1538, 0.6129], ["O", 0.0394, 0.9784, 0.2521], ["N", 0.6755, 0.8388, 0.7669], ["O", 0.4757, 0.6788, 0.6652], ["O", 0.4375, 0.8665, 0.8611], ["O", 0.8723, 0.9201, 0.8581], ["O", 0.3348, 0.0912, 0.7673], ["O", 0.267, 0.6277, 0.5751], ["Y", 0.2941, 0.1385, 0.4064], ["Y", 0.6576, 0.8186, 0.406], ["O", 0.7563, 0.4585, 0.3213], ["Y", 0.5209, 0.2776, 0.5217], ["O", 0.7593, 0.9802, 0.6459], ["O", 0.423, 0.3899, 0.564], ["O", 0.7087, 0.7061, 0.5744], ["O", 0.5367, 0.9307, 0.4103], ["O", 0.2651, 0.4303, 0.7194], ["O", 0.8952, 0.5844, 0.4243], ["N", 0.1839, 0.25, 0.3895], ["O", 0.0275, 0.2905, 0.4867], ["Y", 0.9633, 0.807, 0.4292], ["O", 0.0427, 0.1149, 0.7466], ["H", 0.5335, 0.3714, 0.1945], ["H", 0.1012, 0.2685, 0.1896], ["H", 0.0363, 0.9748, 0.2141], ["H", 0.7631, 0.9727, 0.1949], ["H", 0.4345, 0.9134, 0.8929], ["H", 0.8784, 0.153, 0.9176], ["H", 0.0073, 0.5735, 0.9026], ["H", 0.9352, 0.9598, 0.8877]]}, "definitions": "The barrier for holes is the channel's valence edge less the insulator's, and that for electrons is the insulator's conduction edge less the channel's. By our own rule, the glass's valence edge passes over one filled level for every 20 anions, which in oxides usually puts it 0.2 to 0.7 eV under the highest, and with nitrogen can put it further. Its conduction edge passes over up to as many empty levels that are spread over fewer than ten atoms.", "notes_on_the_results": {"why_null": "Most of this design's stacks have no gap, so charge can cross their interfaces and pin the line-up. The mean barriers are left null, as are those of each stack with no gap."}, "run_times": ["r²SCAN and HSE06 on the channel in our DFT code, 2 runs (3 to 12 atoms): 22 to 28 s each on 16 vCPUs (AMD EPYC, Intel Xeon).", "melt, quench and vibrations of the glass with PET-MAD, 6 runs (102 atoms): 1,821 to 2,378 s each on 4 vCPUs (AMD EPYC).", "r²SCAN relaxation of the glass in our DFT code, 6 runs (102 atoms): 200 to 579 s each on 16 vCPUs (AMD EPYC, Intel Xeon).", "levels of the glass in our DFT code, once with HSE06 and twice with dielectric-dependent PBE0, 6 runs (102 atoms): 327 to 630 s each on 16 vCPUs (AMD EPYC, Intel Xeon).", "melt and quench of the film with PET-MAD, 16 runs (121 atoms): 1,274 to 2,051 s each on 4 vCPUs (AMD EPYC, Intel Xeon).", "relaxation of the sheet on the film with PET-MAD and D3, 16 runs (157 atoms): 256 to 675 s each on 4 vCPUs (AMD EPYC, Intel Xeon).", "r²SCAN+rVV10 relaxation of the stack in our DFT code, 16 runs (157 atoms): 77 to 221 s each on 16 vCPUs (AMD EPYC, Intel Xeon)."]}